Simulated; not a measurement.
{"formula": "Zr3PdZn2", "space_group": "P4/mmm", "property": "electric field gradients and quadrupole couplings", "method": {"name": "r²SCAN", "program": "our DFT code", "known_error": "In our tests on 74 crystals, none a known magnet or with a U, 83 quadrupole couplings lay typically 10% from the measured ones, but small ones can be far off, and in four salts with nearly degenerate d orbitals Fe's Mössbauer splittings were mostly 1.6 to 3 times too large."}, "notes": ["The gradients are for atoms at rest. Vzz is the tensor's principal value of largest size. A coupling is the size of eQVzz/h, for the isotope's tabulated quadrupole moment Q (Stone, IAEA, INDC(NDS)-0833, 2021). A site's number counts its element's sites in the structure's order.", "The gradient at Pd is what is left of large parts that cancel. In our repeats of gradients over 0.3 × 10²¹ V/m² that passed our other checks, our DFT code's and VASP's sizes differed by over a quarter at 3 of 36 sites of Pd and 12 of 55 of Pt.", "The gradients are those of the magnetic state, whose order, uneven filling of the orbitals or slight distortion can give a site a gradient or an asymmetry that the structure's symmetry forbids. Where it makes a site's atoms differ, the largest is given. An NQR line leaves out the hyperfine field of that order, which would split it."], "caution": "Some of these results are doubtful; see the notes after them.", "structure": {"cell": {"a": 3.336, "c": 9.93}, "sites": [["Zr", "1a", 0, 0, 0], ["Zr", "2g", 0, 0, 0.3319], ["Pd", "1d", 0.5, 0.5, 0.5], ["Zn", "2h", 0.5, 0.5, 0.1655]], "relaxed_in": "r²SCAN", "starting_structure": "a calculated one from the Alexandria database"}, "values": {"sites": {"Zr1": {"Vzz_1e21_V_per_m2": -0.72, "asymmetry": 0.09, "isotope": "91Zr", "quadrupole_coupling_size_MHz": 3.07, "highest_NQR_line_MHz": 0.919}, "Zr2": {"Vzz_1e21_V_per_m2": -0.62, "asymmetry": 0.2, "isotope": "91Zr", "quadrupole_coupling_size_MHz": 2.63, "highest_NQR_line_MHz": 0.783}, "Pd": {"Vzz_1e21_V_per_m2": -6.49, "asymmetry": 0.02, "isotope": "105Pd", "quadrupole_coupling_size_MHz": 104, "highest_NQR_line_MHz": 31.1}, "Zn": {"Vzz_1e21_V_per_m2": 0.37, "asymmetry": 0.35, "Vzz_axis": "along c", "isotope": "67Zn", "quadrupole_coupling_size_MHz": 1.1, "highest_NQR_line_MHz": 0.321}}}, "ground_state": {"method": "r²SCAN", "program": "our DFT code", "energy_above_hull_meV_per_atom": 44, "magnetic_order": "antiferromagnetic", "kind_of_order_is_decided_in_this_method": false}, "notes_on_the_results": {"notes": ["At Zn, a coarser mesh of k-points changes the gradient by 14%.", "At Zr1, Zr2 and Pd, a coarser mesh of k-points may change the gradient by up to a quarter, or by 0.04 × 10²¹ V/m² where it is small.", "The remaining notes are on the crystal's structure and ground state.", "The magnetic order is undecided, since the lowest states are too close to rank with confidence. DFT often gives a metal weak moments that the real one lacks, so this one's may not be real."]}, "run_times": {"this_property": ["Our DFT code, r²SCAN single point with electric field gradients, 2 runs (12 atoms, spin-polarised): 40 s (440 k-points) and 91 s (880 k-points) on 16 vCPUs (AMD EPYC)."]}}